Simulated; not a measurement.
{"formula": "La8As3NS3", "space_group": "R-3m", "property": "relaxed structure and formation energy", "method": {"name": "r²SCAN+rVV10", "program": "dft", "known_error": "On compounds with a large volume per atom in our tests, it missed measured formation enthalpies by 0.06 eV per atom and volumes by 1.7% on average. Its competing phases and elements may have used any of our builds. Put on one zero, their energies agreed within 0.13 meV per atom in nine of ten, but about one magnetic run in fifty ended in another state."}, "notes": ["A learned potential took the relaxation's first steps, and DFT finished it. No distortion of lower symmetry was looked for, except any that an order of spins or orbitals brings, so the crystal may be unstable against one.", "The hull is built from a list of measured and predicted phases of these elements, in the same method. Most of those were relaxed by a learned potential and then loosely by DFT, which in a few left the potential's cell as it was.", "The states at the Fermi level are averaged over about 0.1 eV.", "A label such as La1 counts that element's sites, in the structure's order.", "Our list of phases has no other structure of this formula, so none was compared.", "r²SCAN+rVV10 can give a metal moments that are too large, or that the real one lacks, and can choose the wrong order."], "caution": "Some of these results are doubtful; see the notes after them.", "structure": {"cell": {"a": 8.421, "c": 20.527}, "sites": [["La", "6c", 0, 0, 0.2514], ["La", "18h", 0.1514, 0.8486, 0.0743], ["As", "9d", 0.5, 0, 0.5], ["N", "3a", 0, 0, 0], ["S", "9e", 0.5, 0, 0]], "relaxed_in": "r²SCAN+rVV10", "before_relaxation": {"source": "a calculated one from the Alexandria database", "space_group": "R-3m", "cell": {"a": 8.439, "c": 20.643}, "sites": [["La", "6c", 0, 0, 0.2517], ["La", "18h", 0.1509, 0.8491, 0.0739], ["As", "9d", 0.5, 0, 0.5], ["N", "3a", 0, 0, 0], ["S", "9e", 0.5, 0, 0]]}}, "values": {"formation_energy_eV_per_atom": -1.882, "energy_above_hull_meV_per_atom": 74, "cohesive_energy_eV_per_atom": 5.69, "band_gap_eV": 0.0, "states_at_fermi_level_per_eV_per_atom": 0.48, "unenhanced_sommerfeld_coefficient_mJ_per_K2_per_mol_of_atoms": 1.13, "density_g_per_cm3": 5.72, "volume_Å3_per_atom": 28.01, "magnetic_order": "ferromagnetic", "kind_of_order_is_decided_in_this_method": false, "net_moment_μB_per_formula_unit": 1.28, "dimensions_of_bonding": 3, "is_polar": false, "nearest_neighbours_Å": {"La–N": 2.68, "La–S": 2.96, "La–As": 2.99}, "neighbours": {"La1": "3 S at 2.96 Å and 3 As at 2.99 Å [LaS₃As₃ octahedron]", "La2": "1 N at 2.68 Å, 2 S at 2.97 Å, 2 As at 3.00 Å and 4 La (2 at 3.76 and 2 at 3.82 Å) [LaNS₂As₂ square pyramid]", "As": "6 La (2 at 2.99 and 4 at 3.00 Å)", "N": "6 La at 2.68 Å", "S": "6 La (2 at 2.96 and 4 at 2.97 Å)"}, "lowest_mixture_of_other_formulas": [{"formula": "La3As2S", "space_group": "Immm", "share_of_atoms": 0.444, "formation_energy_eV_per_atom": -2.078, "structure_is_from": "Alexandria"}, {"formula": "La3AsS2", "space_group": "Immm", "share_of_atoms": 0.311, "formation_energy_eV_per_atom": -2.275, "structure_is_from": "Alexandria"}, {"formula": "La4N3S", "space_group": "R-3m", "share_of_atoms": 0.178, "formation_energy_eV_per_atom": -1.833, "structure_is_by_analogy": true}, {"formula": "La", "share_of_atoms": 0.067}], "energy_above_that_mixture_meV_per_atom": 74}, "notes_on_the_results": {"notes": ["Through its 3 As and 3 S, La1 shares edges with 12 La, and corners with 6 La (La–S/As–La 180°). Through its 2 As, 1 N and 2 S, La2 shares edges with 8 La, and corners with 9 La (La–S/As/N–La 101 to 180°).", "The formation energy is relative to double hcp La, grey As, N₂ molecules and orthorhombic S₈.", "The magnetic order is undecided, since a rougher run with opposed spins, which are slight within the atomic spheres, ended near or below parallel spins and wasn't followed up."]}, "run_times": {"relaxation_and_ground_state": ["The learned potential PET-MAD, first guess at the structure, which DFT may not use (15 atoms): 15 s on 4 vCPUs (Intel Xeon).", "r²SCAN+rVV10 single point, 2 runs (15 atoms): 14 s (108 k-points, light settings) and 21 s (3×3×3 k-mesh, spin-polarised) on 4 vCPUs (AMD EPYC).", "r²SCAN+rVV10 single point, 10 runs: from 8 s to 42 s (both of those: 15 atoms, 108 k-points, spin-polarised, light settings) on 16 vCPUs, summing to 3.2 min.", "r²SCAN+rVV10 relaxation, 3 runs (15 atoms, 98 k-points, 4 steps): from 12 s to 25 s (spin-polarised) on 16 vCPUs (AMD EPYC), summing to 57 s.", "r²SCAN+rVV10 single point with band energies (15 atoms, 6×6×6 k-mesh, bands at 65 k-points, spin-polarised): 45 s on 16 vCPUs (Intel Xeon).", "Together these used 81 vCPU-minutes."]}}